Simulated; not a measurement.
{"formula": "Gd2GeO5", "space_group": "C2/c", "property": "lattice thermal conductivity", "of": {"temperature_K": 300}, "method": {"name": "the phonons' Boltzmann equation with three-phonon, four-phonon and isotope scattering but none by spins, and wave-like tunnelling between branches, on forces from r²SCAN", "program": "The DFT code, phono3py 4.13 and FourPhonon 1.3, with our own scripts for the force constants", "known_error": "In our test of r²SCAN near 300 K on 44 crystals that are bonded in three dimensions, it lay typically 13% above single crystals' measured values and 50% above polycrystals', and one in ten was off by a factor of 2. None of those was a metal or a magnet, or held hydrogen."}, "notes": ["The crystal is taken as perfectly ordered, and any mixing of its elements on one kind of site, as in a solid solution, would usually lower the conductivity, and greatly if their masses differ widely.", "The conductivity is a mean over directions, for the perfect lattice as it is at 0 K, whether or not that survives to this temperature.", "The force constants were fitted to the forces in 70 randomly displaced supercells, with Born charges found by perturbation theory with PBEsol, on the crystal as relaxed in that.", "The forces are those of the antiferromagnetic state that was calculated, at 0 K. Heat that the spins carry is left out, and so is their scattering of phonons. That scattering would lower the lattice's part, above all where the spins are disordered. In our test at 300 K, MnF₂, MnO and MnTe, and NiO and Fe₂O₃ with a U, came out at 0.7 to 1.4 times their measured conductivities, but Cr₂O₃ at 3.4 times.", "The strongest bonds set the cubic forces' share, which says little of a loosely held atom.", "The carriers' medians are weighted by the heat that each mode carries, and that of the free path needn't be the product of the other two. These medians follow whichever modes still carry the heat, so more scattering can raise them.", "Branches are counted from the lowest at each wavevector.", "The phonons' mesh has 210 wavevectors, and a listed mode's share of the heat is that of all its equivalent wavevectors together. The modes nearest Γ also stand for the longer waves that the mesh misses, so their shares, and those of the lowest frequencies, depend on the mesh.", "Tunnelling between branches is in the conductivity, and is left out of the shares of the heat and of the medians.", "An element's sites are numbered in the order in which the structure lists them.", "The heat capacity and the diffusivity too are the vibrations' alone.", "Wavevectors q are in the reciprocal axes of the conventional cell.", "The remaining notes are on the crystal's structure and ground state.", "The gap in r²SCAN is typically 20 to 30% too narrow, by our tests.", "r²SCAN can choose the wrong magnetic order, or give one to a crystal that really has none."], "structure": {"cell": {"a": 15.022, "b": 6.914, "c": 10.613, "beta": 121.88}, "sites": [["Gd", "8f", 0.0351, 0.2434, 0.4636], ["Gd", "8f", 0.1381, 0.1296, 0.8358], ["Ge", "8f", 0.1839, 0.4064, 0.3095], ["O", "8f", 0.0171, 0.0965, 0.8978], ["O", "8f", 0.0848, 0.4987, 0.6388], ["O", "8f", 0.1163, 0.2036, 0.3199], ["O", "8f", 0.198, 0.1513, 0.674], ["O", "8f", 0.203, 0.4299, 0.9473]], "relaxed_in": "r²SCAN", "starting_structure": "a calculated one from the Open Quantum Materials Database"}, "values": {"conductivity_W_per_m_K": 2.6, "conductivity_by_axis_W_per_m_K": {"a": 2.6, "b": 2.6, "c": 2.7}, "principal_conductivities_W_per_m_K": [2.5, 2.6, 2.8], "isotopically_pure_conductivity_W_per_m_K": 2.6, "conductivity_in_100_nm_grains_W_per_m_K": 2.0, "conductivity_by_axis_within_one_100_nm_grain_W_per_m_K": {"a": 1.9, "b": 2.0, "c": 2.0}, "frequency_below_which_heat_is_carried_in_100_nm_grains_cm-1": {"50%": 52, "90%": 197}, "percent_of_heat_by_the_lowest_three_branches_in_100_nm_grains": 57, "lattice_thermal_diffusivity_mm2_per_s": 1.2, "isochoric_heat_capacity_MJ_per_m3_K": 2.22, "heat_carriers": {"median_free_path_nm": 25, "median_speed_km_per_s": 2.3, "median_lifetime_ps": 9.7, "percent_of_heat_capacity_that_carries_half_the_heat": 0.67}, "frequency_below_which_heat_is_carried_cm-1": {"50%": 42, "90%": 140}, "percent_of_heat_by_frequency_cm-1": {"0 to 50": 61, "50 to 100": 23, "100 to 150": 6, "150 to 200": 2, "200 to 250": 1, "250 to 300": 1, "over 300": 5}, "percent_of_heat_by_branch": {"1": 27, "2": 31, "3": 10, "4": 5, "5": 3, "6": 2, "7 to 96": 22}, "modes_that_carry_the_most_heat": [{"branch": 2, "at": "q = (0, 0, 1/5)", "equivalent_wavevectors": 2, "frequency_cm-1": 22, "speed_km_per_s": 3.4, "lifetime_ps": 70, "percent_of_heat": 5.7}, {"branch": 1, "at": "q = (0, 1/7, 1/5)", "equivalent_wavevectors": 4, "frequency_cm-1": 26, "speed_km_per_s": 3.1, "lifetime_ps": 38, "percent_of_heat": 4.5}, {"branch": 2, "at": "q = (1/3, 0, −1/5)", "equivalent_wavevectors": 2, "frequency_cm-1": 21, "speed_km_per_s": 2.8, "lifetime_ps": 66, "percent_of_heat": 3.6}, {"branch": 2, "at": "q = (0, 1/7, 0)", "equivalent_wavevectors": 2, "frequency_cm-1": 20, "speed_km_per_s": 2.8, "lifetime_ps": 68, "percent_of_heat": 3.5}, {"branch": 1, "at": "q = (1/3, 0, 0)", "equivalent_wavevectors": 2, "frequency_cm-1": 24, "speed_km_per_s": 2.6, "lifetime_ps": 61, "percent_of_heat": 3.0}, {"branch": 2, "at": "q = (1/3, 0, 0)", "equivalent_wavevectors": 2, "frequency_cm-1": 27, "speed_km_per_s": 3.4, "lifetime_ps": 30, "percent_of_heat": 2.4}, {"branch": 2, "at": "q = (1/3, 1/7, −1/5)", "equivalent_wavevectors": 4, "frequency_cm-1": 30, "speed_km_per_s": 2.6, "lifetime_ps": 27, "percent_of_heat": 2.3}, {"branch": 1, "at": "q = (1/3, 1/7, 0)", "equivalent_wavevectors": 4, "frequency_cm-1": 28, "speed_km_per_s": 2.6, "lifetime_ps": 23, "percent_of_heat": 1.9}], "heat_capacity_weighted_anharmonic_linewidth_percent_of_frequency": 2.4, "cubic_forces_at_classical_thermal_displacements_percent_of_harmonic": 15, "four_phonon_percent_of_heat_carrying_phonons_scattering": 11, "tunnelling_percent_of_conductivity": 16}, "ground_state": {"method": "r²SCAN", "program": "dft", "energy_above_hull_meV_per_atom": 0, "magnetic_order": "antiferromagnetic"}, "notes_on_the_results": {"notes": ["The direction of the lowest principal value lies 15° from the normal to b and c.", "The conductivity would be 11% higher without four-phonon scattering, and unchanged in the relaxation-time approximation.", "Our own correction for the longest sound waves, which phono3py's mesh samples poorly, gives 14% of the conductivity.", "The grains' walls are taken to scatter every phonon. The conductivity in grains includes 0.42 W/(m K) of tunnelling, which was calculated again with the walls' scattering added to the modes' widths. The values by axis within one grain include tunnelling.", "Tunnelling isn't calculated again for the mean values without four-phonon scattering and with one isotope of each element, but is held at 0.42 W/(m K).", "By the fitted force constants, the lowest optical mode at Γ is 43 cm⁻¹, with 71% of its kinetic energy on Gd (58% on Gd2 and 13% on Gd1) and 20% on O (13% on O5); and the lowest mode of the waves that double the cell, at q = (1, 0, 1/2), is 33 cm⁻¹, with 71% of its kinetic energy on Gd (50% on Gd2 and 20% on Gd1), 17% on O and 12% on Ge. Under 40 cm⁻¹ the fit can be off by tens of cm⁻¹, and can hide a weak instability. A mode can be low because its atoms are heavy, so these shares needn't show which atom is held most loosely.", "A separate calculation of its harmonic spectrum, by frozen waves, found no imaginary mode at its own wavevectors."]}, "run_times": {"this_property": ["Drawing of randomly displaced supercells: 5 s on 4 vCPUs (AMD EPYC).", "r²SCAN single point, 74 runs (spin-polarised): from 26 s (96 atoms, 2 k-points) to 3.0 min (160 atoms, 6 k-points) on 16 vCPUs (AMD EPYC), summing to 79 min.", "PBEsol single point (32 atoms, 24 k-points, spin-polarised): 49 s on 4 vCPUs (AMD EPYC).", "PBEsol single point (32 atoms, 100 k-points, spin-polarised): 50 s on 16 vCPUs (AMD EPYC).", "PBEsol relaxation (32 atoms, 24 k-points, spin-polarised, 6 steps): 34 s on 16 vCPUs (AMD EPYC).", "PBEsol single point with band energies, 2 runs (32 atoms, 100 k-points, spin-polarised): 59 s (bands at 16 k-points) and 89 s (bands at 65 k-points) on 16 vCPUs (AMD EPYC).", "PBEsol DFPT permittivity and Born charges with their ground state (32 atoms, 24 k-points, further k-points of its own for the field's response, spin-polarised): 1.9 min on 16 vCPUs (AMD EPYC).", "phono3py and FourPhonon, phonon Boltzmann transport with three-phonon scattering and randomly sampled four-phonon processes, after a fit of force constants to given forces (32 atoms, 210 three-phonon q-points): 14 min on 16 vCPUs (AMD EPYC).", "Together these used 27 vCPU-hours."]}}